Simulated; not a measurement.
{"series": "W adatoms on Ru(0001), with a quarter monolayer of an adsorbate", "what_changes": "the adsorbate", "about": "These values are gathered from the members' own records, and the series may have further members that aren't given here. A pair of members is compared in the methods that have both. The methods disagree on it if two put it in opposite orders, each by more than any stated margin, and it's otherwise too close to tell if one is within that margin. Signs are counted likewise. A percentage is null where the mean size is within the margin. Agreement between methods doesn't show that they're right.", "quantities": [{"quantity": "barrier for hopping, in the easiest direction, in eV", "methods_and_checks": [{"for": ["none"], "about": "Plane-wave PAW in the DFT code. Sites and paths were searched on a learned potential that was corrected to each member's first method, and were converged in every semilocal one, while any hybrid's values are single points. A barrier for hopping is the highest saddle on the lowest route that was found from the adatom's lowest site to a copy of it, less that site's energy. On flat faces, mostly of metals, r²SCAN+rVV10's barriers have a median error of 26% against 87 measurements, which misses our mark of 20%."}, {"for": ["N", "S", "Cl"], "about": "Plane-wave PAW in the DFT code. Sites and paths were searched on a learned potential that was corrected to each member's first method, and were converged in every semilocal one, while any hybrid's values are single points. A barrier for hopping is the highest saddle on the lowest route that was found from the adatom's lowest site to a copy of it, less that site's energy. On flat faces, mostly of metals, r²SCAN+rVV10's barriers have a median error of 26% against 87 measurements, which misses our mark of 20%. No strained, capped, alloyed or partly covered metal was among them."}], "members": [{"member": "none", "r²SCAN+rVV10": 0.652, "PBEsol": 0.64, "RPBE": 0.61}, {"member": "N", "note": "Its own record lists a doubt.", "PBEsol": 0.796, "r²SCAN+rVV10": 0.81, "RPBE": 0.735}, {"member": "S", "r²SCAN+rVV10": 1.034, "PBEsol": 0.966, "RPBE": 0.922}, {"member": "Cl", "note": "Its own record lists a doubt, and the adatom is only metastable on the surface. In r²SCAN+rVV10, PBEsol and RPBE its slab has a lower, reconstructed top layer, from which any adsorption energy counts.", "r²SCAN+rVV10": 1.103, "PBEsol": 1.034}], "agreement": {"margin": 0.02, "all methods": {"on_each_member's_sign": {"agree": 4, "disagree": 0}, "on_each_pair's_order": {"agree": 6, "disagree": 0}}, "PBEsol against r²SCAN+rVV10": {"on_each_member's_sign": {"agree": 4, "disagree": 0}, "on_each_pair's_order": {"agree": 6, "disagree": 0}, "mean_difference": -0.0408, "mean_absolute_difference_as_percent_of_the_mean_size": 4.5, "mean_absolute_difference_in_changes_between_members_as_percent_of_their_mean_size": 14.3}, "RPBE against r²SCAN+rVV10": {"on_each_member's_sign": {"agree": 3, "disagree": 0}, "on_each_pair's_order": {"agree": 3, "disagree": 0}, "mean_difference": -0.0763, "mean_absolute_difference_as_percent_of_the_mean_size": 9.2, "mean_absolute_difference_in_changes_between_members_as_percent_of_their_mean_size": 18.3}}}, {"quantity": "adsorption energy, in eV", "methods_and_checks": ["Plane-wave PAW in the DFT code. Sites and paths were searched on a learned potential that was corrected to each member's first method, and were converged in every semilocal one, while any hybrid's values are single points. An adsorption energy is from the clean slab and the free atom, and is negative where the atom binds. Against 26 measured adsorption energies of metal atoms, nearly all on metals, r²SCAN+rVV10's median error is 26% (0.53 eV; always guessing the measured median gives 15%), and it binds too strongly in 21. That misses our mark of 10%."], "members": [{"member": "none", "r²SCAN+rVV10": -6.839, "PBEsol": -7.658, "RPBE": -6.315}, {"member": "C", "note": "Its own record lists a doubt, and the adatom is only metastable on the surface. A rearranged structure has an adsorption energy of -7.99 eV in r²SCAN+rVV10.", "r²SCAN+rVV10": -6.899, "PBEsol": -7.832, "RPBE": -6.366}, {"member": "N", "note": "Its own record lists a doubt.", "PBEsol": -7.082, "r²SCAN+rVV10": -6.152, "RPBE": -5.687}, {"member": "O", "note": "Its own record lists a doubt, and the adatom is only metastable on the surface. A rearranged structure has an adsorption energy of -8.04 eV in r²SCAN+rVV10.", "r²SCAN+rVV10": -7.59, "PBEsol": -8.24, "RPBE": -7.521}, {"member": "S", "r²SCAN+rVV10": -6.569, "PBEsol": -7.38, "RPBE": -5.979}, {"member": "Cl", "note": "Its own record lists a doubt, and the adatom is only metastable on the surface. In r²SCAN+rVV10, PBEsol and RPBE its slab has a lower, reconstructed top layer, from which any adsorption energy counts.", "r²SCAN+rVV10": -6.979, "PBEsol": -7.637}, {"member": "I", "note": "Its own record lists a doubt, and the adatom is only metastable on the surface. A rearranged structure has an adsorption energy of -6.33 eV in r²SCAN+rVV10. In r²SCAN+rVV10, PBEsol and RPBE its slab has a lower, reconstructed top layer, from which any adsorption energy counts.", "r²SCAN+rVV10": -6.195, "PBEsol": -6.986, "RPBE": -5.645}], "agreement": {"margin": 0.02, "all methods": {"on_each_member's_sign": {"agree": 7, "disagree": 0}, "on_each_pair's_order": {"agree": 18, "disagree": 3}}, "PBEsol against r²SCAN+rVV10": {"on_each_member's_sign": {"agree": 7, "disagree": 0}, "on_each_pair's_order": {"agree": 18, "disagree": 3}, "mean_difference": -0.799, "mean_absolute_difference_as_percent_of_the_mean_size": 11.8, "mean_absolute_difference_in_changes_between_members_as_percent_of_their_mean_size": 22.9}, "RPBE against r²SCAN+rVV10": {"on_each_member's_sign": {"agree": 6, "disagree": 0}, "on_each_pair's_order": {"agree": 14, "disagree": 1}, "mean_difference": 0.455, "mean_absolute_difference_as_percent_of_the_mean_size": 6.8, "mean_absolute_difference_in_changes_between_members_as_percent_of_their_mean_size": 30.0}}}]}